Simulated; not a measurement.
{"formula": "Sc8SiSe4S3", "space_group": "R-3m", "property": "electric field gradients and quadrupole couplings", "method": {"name": "r²SCAN", "program": "dft", "known_error": "In our tests on 74 crystals, 83 quadrupole couplings of various elements lay typically 10% from the measured ones, and within 25% four times in five, though small ones can be far off."}, "notes": ["The gradients are for atoms at rest. Vzz is the tensor's principal value of largest size. A coupling is the size of eQVzz/h, for the isotope's tabulated quadrupole moment Q (Stone, IAEA, INDC(NDS)-0833, 2021). A site's number counts its element's sites in the structure's order."], "caution": "Some of these results are doubtful; see the notes after them.", "structure": {"cell": {"a": 7.562, "c": 18.803}, "sites": [["Sc", "6c", 0, 0, 0.2589], ["Sc", "18h", 0.1655, 0.8345, 0.0757], ["Si", "3a", 0, 0, 0], ["Se", "3b", 0, 0, 0.5], ["Se", "9d", 0.5, 0, 0.5], ["S", "9e", 0.5, 0, 0]], "relaxed_in": "r²SCAN", "starting_structure": "a calculated one from the Alexandria database"}, "values": {"sites": {"Sc1": {"Vzz_1e21_V_per_m2": -0.03}, "Sc2": {"Vzz_1e21_V_per_m2": -1.98, "asymmetry": 0.02, "Vzz_axis": "along its bonds to Se and Si", "isotope": "45Sc", "quadrupole_coupling_size_MHz": 10.6, "highest_NQR_line_MHz": 2.26}, "Si": {"Vzz_1e21_V_per_m2": 0.06, "asymmetry": 0.0}, "Se1": {"Vzz_1e21_V_per_m2": 2.62, "asymmetry": 0.0}, "Se2": {"Vzz_1e21_V_per_m2": 2.29, "asymmetry": 0.32}, "S": {"Vzz_1e21_V_per_m2": 0.65, "asymmetry": 0.35, "isotope": "33S", "quadrupole_coupling_size_MHz": 1.09, "highest_NQR_line_MHz": 0.555}}}, "ground_state": {"method": "r²SCAN", "program": "dft", "energy_above_hull_meV_per_atom": 22, "magnetic_order": "none"}, "notes_on_the_results": {"notes": ["At Sc1, a coarser mesh of k-points changes the gradient by 39%.", "At Si, Se1, Se2 and S, a coarser mesh of k-points may change the gradient by up to a quarter, or by 0.04 × 10²¹ V/m² where it is small.", "At Sc1 the asymmetry comes out as 0.00, with Vzz along c, and 45Sc's coupling and highest NQR line as 0.142 and 0.03 MHz. Only Vzz is given as a value, and it shows only that the gradient is near zero, since in a metal so small a one may be mostly the k-mesh's noise."]}, "run_times": {"this_property": ["r²SCAN single point with electric field gradients, 2 runs (16 atoms): 9 s (7×7×7 k-mesh) and 15 s (9×9×9 k-mesh) on 16 vCPUs (AMD EPYC)."]}}